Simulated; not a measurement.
{"material": "amorphous Sn₄₉Zn₃₅In₁₆ oxide", "family": "amorphous oxide semiconductors", "design": {"base": "Sn", "second": "Zn", "second_percent": 35, "third": "In", "third_percent": 16, "fourth": null, "fourth_percent": 0}, "nominal_atomic_percent": {"In": 6.23, "O": 61.09, "Sn": 19.07, "Zn": 13.62}, "method": "One cell of this glass, which learned potentials quenched from the melt and DFT then relaxed. One cell's values scatter about the glass's. Springs kept the hot anions from pairing. So fast a quench leaves more disorder than a real glass has, and the composition may really crystallise or unmix. VASP then calculated the cells in r²SCAN+rVV10 at one k-point, without spin. A cell counts as relaxed if no force is over 0.15 eV/Å. A learned potential proposes how the ions follow a strain or a field, and directions in which it slides are pinned. That can leave one cell's modulus a fifth too high. The moduli are Voigt's averages, an upper bound. Neighbours are counted within 1.32 times the cation's usual distance to its three nearest anions, and their means are over the cations. The mean bond length averages each kind of bond's median. The formation energy is from the elements' crystals and molecules, whose runs had their own cutoff and k-meshes, with no correction. The electrons' responses are plain r²SCAN's. ε∞ is from our DFT code, by perturbation theory on a 3×3×3 mesh, with the cells as VASP had relaxed them. The ions' part of κ is VASP's, with Born charges from a finite field at one k-point. The spectrum is VASP's, of independent electrons on a 3×3×3 mesh, with the empty bands raised by HSE06's shift. Tauc's line is fitted where α is 30,000 to 200,000 per cm, and no gap is given where it ends well below the cells' lowest transitions. The index is at 633 nm, from our DFT code's ε∞, with that spectrum's dispersion.", "check_against_measurements": {"summary": "Against measurements on dense films and bulk glasses of oxides and oxynitrides, this method's mean error, and its root-mean-square error in a change, were: density 1% low and 5% (45 cases); Young's modulus 18% low and 21% (29 cases); index 1% high and 3% (34 cases); dielectric constant κ 3% low and 37% (76 cases); Tauc gap 13% low and 23% (31 cases, and 1 with no value). Over amorphous materials of all sorts, they were 1% high and 2% for 50 bond lengths, and 1% high and 13% for 53 coordination numbers. No formation energy or thermal conductivity was compared. Those cases had ε∞ from VASP's finite field at one k-point, so the index and κ with our DFT code's ε∞ haven't been compared with measurements.", "properties": {"density": {"bar": "met", "least_change_taken_as_resolved": "12%"}, "Young's modulus": {"bar": "missed, with an error in a change of 21% (23% among films), against a bar of 11% and 64% for predicting no change", "least_change_taken_as_resolved": "26%"}, "refractive index": {"bar": "missed, with an error in a change of 4.1% among films, against a bar of 3.5% and 19% for predicting no change", "least_change_taken_as_resolved": "7%"}, "dielectric constant κ": {"bar": "missed, with an error in a change of 37% (45% among films), against a bar of 15% and 90% for predicting no change", "least_change_taken_as_resolved": "57%"}, "mean bond length": {"bar": "missed, with an error in a change of 2.7% among films, against a bar of 2% and 22% for predicting no change", "least_change_taken_as_resolved": "4%"}, "mean coordination number": {"bar": "missed, with an error in a change of 13% (15% among films), against a bar of 10% and 69% for predicting no change", "least_change_taken_as_resolved": "17%"}}}, "atoms_in_the_cell": {"In": 6, "O": 60, "Sn": 19, "Zn": 13}, "density_g_per_cm3": 6.227, "youngs_modulus_gpa": 117.566, "mean_coordination": 5.237, "mean_bond_length_angstrom": 2.064, "formation_energy_ev_per_atom": -1.711, "static_dielectric_constant": 13.177, "refractive_index": 2.121, "bulk_modulus_gpa": 106.641, "shear_modulus_gpa": 44.659, "electronic_dielectric_constant": 4.227, "hse06_gap_between_levels_at_gamma_ev": 2.167, "failures": [], "structure_from_the_learned_potential": {"cubic_cell_side_angstrom": 10.842, "positions_angstrom": {"In": [[0.14, 5.717, 10.346], [8.703, 0.037, 0.661], [6.992, 10.073, 5.783], [7.486, 2.01, 7.977], [9.446, 7.326, 6.31], [4.049, 2.434, 3.062]], "O": [[2.421, 9.463, 4.376], [8.444, 3.376, 6.185], [4.2, 0.314, 3.317], [3.013, 0.314, 7.002], [7.927, 8.239, 5.172], [9.908, 4.262, 0.888], [7.384, 1.184, 1.737], [3.936, 6.576, 0.51], [9.66, 2.368, 3.181], [9.036, 6.686, 0.073], [1.544, 9.967, 1.387], [0.417, 0.688, 8.548], [0.564, 0.35, 5.575], [5.633, 8.939, 7.097], [2.453, 8.433, 7.112], [5.016, 0.147, 8.985], [4.491, 6.174, 7.447], [4.246, 3.951, 9.908], [10.295, 9.857, 10.369], [4.421, 8.985, 1.638], [3.427, 2.849, 5.088], [0.991, 7.467, 0.126], [1.941, 1.916, 2.615], [0.149, 3.077, 6.357], [2.213, 7.141, 2.465], [6.444, 2.3, 9.807], [1.649, 4.312, 0.552], [2.411, 6.134, 5.163], [2.553, 1.762, 10.175], [8.466, 3.738, 8.94], [5.661, 5.433, 5.111], [7.112, 7.062, 2.253], [10.156, 5.43, 5.865], [0.067, 7.935, 4.91], [4.925, 8.103, 4.66], [8.694, 0.995, 9.559], [7.569, 6.593, 7.212], [2.347, 5.719, 8.935], [8.356, 4.604, 3.611], [5.838, 2.971, 7.135], [7.2, 4.219, 1.272], [4.736, 1.436, 1.186], [10.739, 1.607, 0.551], [0.532, 4.489, 3.424], [8.262, 0.272, 7.043], [0.266, 3.82, 9.096], [4.664, 8.204, 9.463], [9.455, 9.625, 2.167], [6.867, 9.95, 3.557], [9.887, 6.214, 8.449], [2.701, 2.826, 7.67], [6.425, 5.952, 9.88], [7.991, 8.886, 8.986], [5.381, 0.457, 5.759], [6.836, 9.758, 0.602], [10.379, 8.975, 7.281], [3.955, 4.461, 2.829], [6.148, 2.663, 3.95], [2.542, 9.686, 9.856], [9.738, 7.016, 2.715]], "Sn": [[1.278, 1.546, 6.946], [2.281, 3.717, 9.472], [8.223, 8.464, 3.186], [1.085, 9.311, 5.88], [4.31, 1.904, 6.545], [9.499, 10.286, 8.487], [8.06, 6.897, 9.16], [4.421, 6.132, 9.424], [2.705, 8.368, 0.735], [3.781, 9.537, 8.173], [1.167, 0.214, 10.489], [7.635, 2.849, 2.711], [0.485, 3.072, 1.927], [5.694, 10.662, 2.02], [9.792, 4.335, 7.535], [5.804, 7.08, 6.19], [4.605, 1.796, 10.13], [8.56, 5.635, 1.807], [9.933, 3.76, 4.672]], "Zn": [[2.828, 5.393, 1.707], [2.146, 0.032, 3.016], [10.544, 8.415, 1.157], [3.209, 7.589, 4.044], [2.539, 6.408, 7.041], [4.29, 9.958, 4.857], [0.733, 6.445, 3.818], [6.22, 9.474, 9.65], [3.795, 4.818, 4.737], [6.805, 4.08, 10.24], [9.685, 2.725, 10.158], [6.642, 3.867, 5.479], [5.441, 7.348, 1.539]]}}, "structure_relaxed_by_dft": {"cubic_cell_side_angstrom": 10.823, "positions_angstrom": {"In": [[0.149, 5.713, 10.318], [8.696, 0.043, 0.664], [6.993, 10.057, 5.778], [7.466, 2.001, 7.965], [9.434, 7.312, 6.31], [4.04, 2.424, 3.054]], "O": [[2.415, 9.442, 4.375], [8.434, 3.354, 6.176], [4.193, 0.312, 3.317], [3.005, 0.305, 6.98], [7.912, 8.21, 5.17], [9.885, 4.251, 0.883], [7.371, 1.183, 1.743], [3.923, 6.564, 0.511], [9.643, 2.353, 3.185], [9.022, 6.673, 0.072], [1.541, 9.951, 1.384], [0.416, 0.689, 8.528], [0.537, 0.345, 5.558], [5.63, 8.93, 7.094], [2.437, 8.416, 7.106], [5.003, 0.146, 8.968], [4.474, 6.176, 7.432], [4.239, 3.951, 9.885], [10.278, 9.832, 10.349], [4.419, 8.98, 1.622], [3.402, 2.844, 5.074], [0.99, 7.457, 0.11], [1.942, 1.908, 2.601], [0.157, 3.064, 6.347], [2.203, 7.131, 2.453], [6.434, 2.289, 9.79], [1.642, 4.299, 0.549], [2.398, 6.121, 5.147], [2.543, 1.759, 10.161], [8.44, 3.743, 8.919], [5.654, 5.424, 5.1], [7.102, 7.053, 2.25], [10.143, 5.42, 5.857], [0.044, 7.932, 4.89], [4.913, 8.096, 4.661], [8.675, 0.996, 9.545], [7.551, 6.564, 7.204], [2.325, 5.707, 8.917], [8.352, 4.602, 3.614], [5.825, 2.977, 7.13], [7.186, 4.209, 1.275], [4.729, 1.43, 1.181], [10.715, 1.598, 0.557], [0.533, 4.481, 3.413], [8.268, 0.279, 7.024], [0.257, 3.802, 9.078], [4.649, 8.189, 9.447], [9.445, 9.622, 2.177], [6.86, 9.927, 3.555], [9.875, 6.203, 8.429], [2.702, 2.811, 7.666], [6.409, 5.954, 9.87], [7.983, 8.871, 8.96], [5.384, 0.46, 5.769], [6.84, 9.736, 0.605], [10.372, 8.953, 7.281], [3.975, 4.45, 2.808], [6.136, 2.649, 3.958], [2.536, 9.673, 9.83], [9.728, 7.0, 2.701]], "Sn": [[1.282, 1.531, 6.924], [2.27, 3.706, 9.454], [8.222, 8.45, 3.187], [1.078, 9.292, 5.869], [4.305, 1.911, 6.529], [9.487, 10.268, 8.474], [8.046, 6.886, 9.147], [4.408, 6.119, 9.409], [2.701, 8.358, 0.724], [3.775, 9.518, 8.151], [1.163, 0.213, 10.47], [7.62, 2.847, 2.717], [0.479, 3.061, 1.925], [5.689, 10.641, 2.021], [9.777, 4.325, 7.523], [5.8, 7.072, 6.179], [4.594, 1.794, 10.109], [8.542, 5.626, 1.801], [9.926, 3.753, 4.668]], "Zn": [[2.818, 5.376, 1.708], [2.144, 0.023, 3.016], [10.529, 8.407, 1.156], [3.209, 7.575, 4.026], [2.515, 6.394, 7.023], [4.278, 9.951, 4.863], [0.731, 6.45, 3.791], [6.213, 9.455, 9.636], [3.792, 4.821, 4.716], [6.781, 4.075, 10.226], [9.65, 2.73, 10.155], [6.642, 3.872, 5.477], [5.437, 7.344, 1.522]]}}, "run_times": ["r²SCAN response to a field in our DFT code, 4 runs (98 to 100 atoms): 27 to 29 s each on one H100."]}